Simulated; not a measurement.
{"formula": "Pt3Bi2S2", "space_group": "I2_13", "property": "Bader charges", "method": {"name": "r²SCAN, with Bader's analysis of the density", "program": "our DFT code", "known_error": "In our tests on over 100 crystals, our DFT code's and VASP's mean charges of an element differed by 0.01 e in the median, and by about 0.3 e at most, in perchlorates, where our DFT code's match a calculation with all the electrons."}, "notes": ["A Bader charge is not an oxidation state: in a salt it's usually smaller, and in an alloy it also counts how the atoms share the space.", "Our own script averages the atoms' charges, and gives any maximum of the density on a bond between two like atoms of a non-metal or metalloid to those atoms.", "Electrons between the atoms, as in an electride, count as an atom's unless the density has a maximum there.", "The values leave out spin–orbit coupling."], "caution": "The crystal's structure or ground state is in some doubt; see the notes after the results.", "structure": {"cell": {"a": 8.495}, "sites": [["Pt", "12b", 0.2916, 0, 0.25], ["Bi", "8a", 0.0087, 0.0087, 0.0087], ["S", "8a", 0.273, 0.273, 0.273]], "relaxed_in": "r²SCAN", "starting_structure": "a measured one from the Crystallography Open Database"}, "values": {"mean_charges_e": {"Pt": -0.28, "Bi": 0.86, "S": -0.44}, "mean_basin_volumes_Å3": {"Pt": 21.1, "Bi": 23.9, "S": 21.1}}, "ground_state": {"method": "r²SCAN", "program": "our DFT code", "energy_above_hull_meV_per_atom": 51, "magnetic_order": "none"}, "notes_on_the_results": {"notes": ["The remaining notes are on the crystal's structure and ground state.", "Learned potentials relaxed some other structures of this formula and put them higher, and DFT didn't calculate them, so one may still be lower.", "Spin–orbit coupling takes the ground state's density of states at the Fermi level from 0.19 to 0.25 per eV per atom."]}, "run_times": {"this_property": ["Our DFT code, r²SCAN single point with Bader charges (14 atoms, 256 k-points): 33 s on 4 vCPUs (AMD EPYC)."]}}